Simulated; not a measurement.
{"formula": "Ca6ZrSe8", "space_group": "Fm-3m", "property": "infrared spectrum", "method": {"name": "r²SCAN+rVV10, from the harmonic vibrations at Γ and the Born charges, with the response to a field in r²SCAN", "program": "dft", "known_error": "In our tests of r²SCAN on 200 measured infrared and Raman lines of 41 crystals, half of the frequencies were within 1.6% and nine in ten within 7%, soft ones worst, but no intensity was compared with a measurement."}, "notes": ["By symmetry, the optical modes are A1g + Eg + 2T2g, seen in Raman spectra alone; 6T1u, seen in infrared spectra alone; and A2u + Eu + T1g + 3T2u, seen in neither.", "Only a few kinds of bond are examined in naming a mode's motion, so it may also stretch others.", "The lines are at their harmonic, transverse frequencies. Stability away from Γ wasn't calculated. Intensities are areas, averaged over directions and for a mole of the formula as it's written. A relative one has the largest as 100, and is null where symmetry forbids the line. Only the main shares of the kinetic energy are given.", "The remaining notes are on the crystal's structure and ground state.", "The gap in r²SCAN+rVV10 is typically 20 to 30% too narrow, by our tests."], "values": {"infrared_active_lines": 6, "strongest_line_cm-1": 196, "its_intensity_km_per_mol": 3399, "total_intensity_km_per_mol": 4893, "highest_polar_longitudinal_frequency_cm-1": 269, "lines": [{"frequency_cm-1": 78, "symmetry": "T2u", "relative_intensity": null, "raman_active": false, "kinetic_energy": "Se 64%, Ca 36%", "motion": "bends ZrSe₆ groups"}, {"frequency_cm-1": 84, "symmetry": "T1u", "relative_intensity": 0, "raman_active": false, "kinetic_energy": "Se 56%, Zr 27%, Ca 16%"}, {"frequency_cm-1": 118, "symmetry": "T1u", "relative_intensity": 3, "raman_active": false, "kinetic_energy": "Se 54%, Ca 29%, Zr 16%"}, {"frequency_cm-1": 130, "symmetry": "T1g", "relative_intensity": null, "raman_active": false, "kinetic_energy": "Se 100%", "motion": "turns ZrSe₆ groups"}, {"frequency_cm-1": 133, "symmetry": "Eg", "relative_intensity": null, "raman_active": true, "kinetic_energy": "Se 100%", "motion": "stretches Zr–Se antisymmetrically"}, {"frequency_cm-1": 134, "symmetry": "T2g", "relative_intensity": null, "raman_active": true, "kinetic_energy": "Se 100%"}, {"frequency_cm-1": 148, "symmetry": "T1u", "relative_intensity": 41, "raman_active": false, "kinetic_energy": "Se 55%, Zr 23%, Ca 22%", "motion": "stretches Zr–Se antisymmetrically"}, {"frequency_cm-1": 156, "symmetry": "T2u", "relative_intensity": null, "raman_active": false, "kinetic_energy": "Ca 96%"}, {"frequency_cm-1": 168, "symmetry": "Eu", "relative_intensity": null, "raman_active": false, "kinetic_energy": "Ca 100%"}, {"frequency_cm-1": 169, "symmetry": "T2g", "relative_intensity": null, "raman_active": true, "kinetic_energy": "Se 100%", "motion": "bends ZrSe₆ groups"}, {"frequency_cm-1": 176, "symmetry": "A1g", "relative_intensity": null, "raman_active": true, "kinetic_energy": "Se 100%", "motion": "stretches Zr–Se symmetrically"}, {"frequency_cm-1": 196, "symmetry": "T1u", "relative_intensity": 100, "raman_active": false, "kinetic_energy": "Ca 63%, Se 37%"}, {"frequency_cm-1": 197, "symmetry": "T2u", "relative_intensity": null, "raman_active": false, "kinetic_energy": "Ca 69%, Se 31%"}, {"frequency_cm-1": 210, "symmetry": "T1u", "relative_intensity": 0, "raman_active": false, "kinetic_energy": "Ca 73%, Se 27%"}, {"frequency_cm-1": 251, "symmetry": "T1u", "relative_intensity": 0, "raman_active": false, "kinetic_energy": "Ca 72%, Zr 24%"}, {"frequency_cm-1": 267, "symmetry": "A2u", "relative_intensity": null, "raman_active": false, "kinetic_energy": "Ca 100%"}]}, "structure": {"cell": {"a": 11.72}, "sites": [["Ca", "24d", 0, 0.25, 0.25], ["Zr", "4a", 0, 0, 0], ["Se", "8c", 0.25, 0.25, 0.25], ["Se", "24e", 0.2331, 0, 0]], "relaxed_in": "r²SCAN+rVV10", "starting_structure": "a calculated one, made by putting other elements into a structure from the Materials Project or the Crystallography Open Database and relaxing it with the learned potential PET-OMat"}, "ground_state": {"method": "r²SCAN+rVV10", "program": "dft", "energy_above_hull_meV_per_atom": 12, "magnetic_order": "none"}, "notes_on_the_results": {"notes": ["The Born charges, as means over directions and each element's atoms, are 2.33 for Ca, 4.46 for Zr and −2.30 for Se. A line's dipole needn't follow from the mean Born charges, since their principal values run from 1.30 to 3.34 for Ca. A flat surface's strongest phonon polariton, at which the permittivity is −1, lies at 258 cm⁻¹."]}, "run_times": {"this_property": ["r²SCAN+rVV10 finite-difference Γ-point phonons with their ground state (15 atoms, 4×4×4 k-mesh): 39 s on 16 vCPUs (AMD EPYC).", "r²SCAN DFPT permittivity and Born charges with their ground state (15 atoms, 4×4×4 k-mesh, further k-points of its own for the field's response): 17 s on 16 vCPUs (AMD EPYC).", "Together these used 15 vCPU-minutes."]}}